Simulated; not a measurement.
{"formula": "SrCaRu2Si4", "space_group": "Pm", "property": "relaxed structure and formation energy", "method": {"name": "r²SCAN", "program": "dft", "known_error": "On alloys and other crystals with few anions or none in our tests, it missed measured formation enthalpies by 0.05 eV per atom and volumes by 1.5% on average. Its competing phases and elements may have used any of our builds. Put on one zero, their energies agreed within 0.13 meV per atom in nine of ten, but about one magnetic run in fifty ended in another state."}, "notes": ["A learned potential took the relaxation's first steps, and DFT finished it. No distortion of lower symmetry was looked for, except any that an order of spins or orbitals brings, so the crystal may be unstable against one.", "The hull is built from a list of measured and predicted phases of these elements, in the same method. Most of those were relaxed by a learned potential and then loosely by DFT, which in a few left the potential's cell as it was.", "In our tests the cohesive energies of 22 transition metals missed by 0.4 eV per atom on average, and a compound carries its elements' errors in proportion.", "The states at the Fermi level are averaged over about 0.1 eV.", "A label such as Ru1 counts that element's sites, in the structure's order.", "The formation energy is relative to fcc Sr (ferromagnetic in r²SCAN, unlike the real metal; the moments lower that metal by about 8 meV per Sr atom), fcc Ca, hcp Ru and diamond Si.", "Our list of phases has no other structure of this formula, so none was compared."], "structure": {"cell": {"a": 4.582, "b": 3.994, "c": 8.355, "beta": 102.56}, "sites": [["Sr", "1a", 0, 0, 0], ["Ca", "1b", 0.1582, 0.5, 0.3949], ["Ru", "1a", 0.6969, 0, 0.5796], ["Ru", "1b", 0.456, 0.5, 0.8048], ["Si", "1a", 0.2458, 0, 0.6822], ["Si", "1a", 0.6101, 0, 0.2886], ["Si", "1b", 0.5477, 0.5, 0.1068], ["Si", "1b", 0.9075, 0.5, 0.6997]], "relaxed_in": "r²SCAN", "before_relaxation": {"source": "a calculated one from the Open Quantum Materials Database", "space_group": "Pm", "cell": {"a": 4.6, "b": 4.02, "c": 8.391, "beta": 102.62}, "sites": [["Sr", "1a", 0, 0, 0], ["Ca", "1b", 0.1616, 0.5, 0.3951], ["Ru", "1a", 0.6962, 0, 0.5786], ["Ru", "1b", 0.4573, 0.5, 0.8057], ["Si", "1a", 0.2453, 0, 0.6809], ["Si", "1a", 0.6128, 0, 0.2879], ["Si", "1b", 0.5482, 0.5, 0.1066], ["Si", "1b", 0.9086, 0.5, 0.7004]]}}, "values": {"formation_energy_eV_per_atom": -0.655, "energy_above_hull_meV_per_atom": 11, "cohesive_energy_eV_per_atom": 5.05, "band_gap_eV": 0.0, "states_at_fermi_level_per_eV_per_atom": 0.38, "unenhanced_sommerfeld_coefficient_mJ_per_K2_per_mol_of_atoms": 0.89, "density_g_per_cm3": 4.92, "volume_Å3_per_atom": 18.66, "magnetic_order": "none", "dimensions_of_bonding": 3, "is_polar": true, "nearest_neighbours_Å": {"Ru–Si": 2.35, "Ca–Si": 3.01, "Sr–Si": 3.1}, "neighbours": {"Sr": "9 Si at 3.10 to 3.30 Å, 5 Ru (2 at 3.33, 1 at 3.49 and 2 at 3.53 Å) and 2 Ca at 3.79 Å [1 more Si at 3.87 Å]", "Ca": "9 Si at 3.01 to 3.29 Å, 5 Ru (2 at 3.29, 1 at 3.40 and 2 at 3.50 Å) and 2 Sr at 3.79 Å [1 more Si at 3.80 Å]", "Ru1": "5 Si at 2.35 to 2.47 Å, 2 Ru at 3.11 Å and 2 Ca at 3.29 Å", "Ru2": "5 Si at 2.35 to 2.48 Å, 2 Ru at 3.11 Å, 2 Sr at 3.33 Å and 1 Ca at 3.40 Å", "Si1": "4 Ru (2 at 2.35, 1 at 2.40 and 1 at 2.47 Å), 2 Si at 2.55 Å, 2 Ca at 3.08 Å and 1 Sr at 3.10 Å", "Si2": "1 Ru at 2.38 Å, 2 Si at 2.49 Å, 4 Ca (2 at 3.14 and 2 at 3.18 Å) and 2 Sr at 3.27 and 3.30 Å", "Si3": "1 Ru at 2.47 Å, 2 Si at 2.49 Å, 4 Sr (2 at 3.14 and 2 at 3.18 Å) and 2 Ca at 3.27 and 3.29 Å", "Si4": "4 Ru (2 at 2.35, 1 at 2.42 and 1 at 2.48 Å), 2 Si at 2.55 Å, 1 Ca at 3.01 Å and 2 Sr at 3.16 Å"}, "shortest_distances_of_other_pairs_Å": {"Sr–Sr": 3.99, "Ca–Ca": 3.99}, "lowest_mixture_of_other_formulas": [{"formula": "CaRuSi2", "space_group": "P2_1/m", "share_of_atoms": 0.5, "formation_energy_eV_per_atom": -0.693, "structure_is_from": "OQMD"}, {"formula": "SrRu2Si2", "space_group": "Fddd", "share_of_atoms": 0.208, "formation_energy_eV_per_atom": -0.759, "structure_is_from": "Alexandria"}, {"formula": "SrSi", "space_group": "Cmcm", "share_of_atoms": 0.167, "formation_energy_eV_per_atom": -0.547, "structure_is_from": "the Materials Project"}, {"formula": "RuSi2", "space_group": "Cmce", "share_of_atoms": 0.125, "formation_energy_eV_per_atom": -0.566, "structure_is_from": "the Materials Project"}], "energy_above_that_mixture_meV_per_atom": 11}, "notes_on_the_results": {"notes": ["No lower state came from starting with parallel or opposed spins."]}, "run_times": {"relaxation_and_ground_state": ["The learned potential PET-MAD, first guess at the structure, which DFT may not use (8 atoms): 11 s on 4 vCPUs (AMD EPYC).", "r²SCAN single point, 6 runs (8 atoms): from 9 s (60 k-points, spin-polarised) to 22 s (224 k-points, spin-polarised, light settings) on 4 vCPUs (AMD EPYC), summing to 98 s.", "r²SCAN single point, 5 runs: from 9 s to 17 s (both of those: 16 atoms, 112 k-points, spin-polarised, light settings) on 16 vCPUs (AMD EPYC), summing to 60 s.", "r²SCAN relaxation (8 atoms, 270 k-points, 7 steps): 15 s on 16 vCPUs (AMD EPYC).", "r²SCAN single point with band energies (8 atoms, 320 k-points, bands at 420 k-points): 14 s on 16 vCPUs (AMD EPYC).", "Together these used 31 vCPU-minutes."]}}